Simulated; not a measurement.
{"formula": "InGa7O12", "space_group": "P-1", "property": "point defect", "of": {"defect": "interstitial H"}, "method": {"name": "r²SCAN supercell at one k-point, searched from several starting structures in PBEsol, corrected for its size, and set against HSE06's band edges", "program": "VASP 6.6.1, with our DFT code for the band edges and the permittivity, and pydefect 0.10.1 for the correction", "known_error": "Hydrogen's levels were 0.07 eV from measured ones on average in eight semiconductors, though in wide gaps it came out deep where a shallow state is also seen; formation energies were 0.5 eV off for Schottky and Frenkel pairs, nearly all in halides, and a like calculation of neutral oxygen vacancies was 0.8 eV off."}, "notes": ["Charges from +1 to −1 were calculated, in a supercell of 120 atoms whose images lie 9.9 Å apart. There, at one mean-value k-point, away from Γ, VASP relaxed eleven defect structures with PBEsol, and then, with r²SCAN, the best at each charge that the defect held. A relaxation stops, often at its first step in the second functional, once it is predicted to gain under 4 meV more in the first or 8 meV in the second, and that gain is counted. One that runs out of steps may have up to 50 meV left. The size correction (after Kumagai and Oba) uses a static permittivity of 9.9 to 12.3 by axis.", "Only its likeliest places were calculated, so a lower one may have been missed. Only the nearest neighbours are listed, so longer bonds may be left out. HSE06 often makes so wide a gap too narrow, by a few tenths of an eV or, in the widest, by over 2 eV, so levels may lie further from one edge or both than is given, and one just inside the true gap may be missed. The edges' error also passes into the formation energies of charged states, and of those with a shallow or localised carrier.", "The remaining notes are on the crystal's structure and ground state.", "The gap in r²SCAN is typically 20 to 30% too narrow, by our tests."], "structure": {"cell": {"a": 7.648, "b": 7.747, "c": 8.508, "alpha": 72.23, "beta": 75.52, "gamma": 67.08}, "sites": [["In", "2i", 0.0227, 0.2895, 0.2882], ["Ga", "2i", 0.0923, 0.0959, 0.7071], ["Ga", "2i", 0.1645, 0.6662, 0.0469], ["Ga", "2i", 0.2274, 0.4593, 0.4589], ["Ga", "2i", 0.2801, 0.0402, 0.0355], ["Ga", "2i", 0.3498, 0.8414, 0.4509], ["Ga", "2i", 0.4175, 0.4071, 0.7948], ["Ga", "2i", 0.4774, 0.2107, 0.2099], ["O", "2i", 0.0352, 0.3173, 0.536], ["O", "2i", 0.0561, 0.2724, 0.0384], ["O", "2i", 0.1259, 0.8711, 0.1334], ["O", "2i", 0.1369, 0.8988, 0.6093], ["O", "2i", 0.2163, 0.4606, 0.6877], ["O", "2i", 0.2259, 0.4456, 0.2201], ["O", "2i", 0.3023, 0.0197, 0.8104], ["O", "2i", 0.3021, 0.0537, 0.2687], ["O", "2i", 0.3708, 0.6182, 0.8786], ["O", "2i", 0.3724, 0.6361, 0.3702], ["O", "2i", 0.4452, 0.2248, 0.4411], ["O", "2i", 0.4649, 0.1912, 0.973]], "relaxed_in": "r²SCAN", "starting_structure": "an ordered model of a disordered alloy, made by putting other elements into a structure from the Materials Project or the Crystallography Open Database and relaxing it with the learned potential PET-OMat"}, "values": {"host_band_gap_eV": 3.94, "stable_charges": [1, 0], "transition_levels": [{"charges": "+1/0", "above_valence_band_eV": 3.9, "below_conduction_band_eV": 0.03, "kind": "shallow donor"}], "formation_energy_with_fermi_level_at_valence_band_top_eV": {"+1": -2.21, "0": 1.69, "-1": 6.19}, "formation_energy_with_fermi_level_in_mid_gap_eV": -0.25, "growth_for_these_energies": {"favours_the_defect": "most", "chemical_potentials_from_elements_at_0_K_eV": {"H": -0.71}, "in_equilibrium_with": ["H₂ gas at 1000 K and 1 bar"]}}, "ground_state": {"method": "r²SCAN", "program": "our DFT code", "energy_above_hull_meV_per_atom": 7, "magnetic_order": "none"}, "notes_on_the_results": {"notes": ["Aligned by the mean electrostatic potential, HSE06's valence-band top lies 0.85 eV below r²SCAN's, and its conduction-band bottom 0.31 eV above r²SCAN's, whose gap is 2.78 eV with the supercell's settings. Unless it is said below, a deep level stays put while those edges move, so its depth changes by that edge's shift.", "The level (+1/0) is shallow: no deeper state of its electron was found by a search that began in PBEsol, and a hydrogen-like model with a calculated band mass of 0.26 free-electron masses binds it by roughly 0.03 eV. No negative state was found to be stable in the gap (though the crossing (+1/−1) lies only 0.27 eV inside the conduction band).", "At a charge of +1, it has 1 O at 1.00 Å.", "At a charge of −1 it or the atoms near it can rearrange, but the best such structure that was found misses being stable by 0.57 eV where it comes nearest: it has 2 Ga at 1.71 Å.", "H₂ is taken as no richer than at 1000 K and 1 bar, and all else is at 0 K. Steam and hydrogen's other gaseous compounds are counted only as solids at 0 K, so in a crystal that hydrogen reduces easily the true formation energy is higher. With the Fermi level less than 2.21 eV above the valence-band top its energy is below zero, so it would form until it had pushed the Fermi level back."]}, "run_times": {"this_property": ["Our DFT code, r²SCAN single point (40 atoms, 3×3×3 k-mesh): 18 s on 4 vCPUs (Intel Xeon 6975P-C).", "Our DFT code, HSE06 single point (40 atoms, 3×3×3 k-mesh): 2.3 min on 32 vCPUs (AMD EPYC).", "Our DFT code, r²SCAN single point with band energies (40 atoms, 48 k-points, bands at 4 k-points): 41 s on 4 vCPUs (Intel Xeon 6975P-C).", "Our DFT code, r²SCAN DFPT Γ-point phonons, permittivity and Born charges with their ground state (40 atoms, 48 k-points, further k-points of its own for the field's response): 7.9 min on 16 vCPUs (AMD EPYC).", "pydefect, finite-size charge corrections, 11 runs: 2 to 3 s each on 4 vCPUs, summing to 25 s.", "Its runs, timed or not, include those on the perfect crystal, and any on an element, but not those behind its hull of competing phases."]}}